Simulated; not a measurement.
{"formula": "Ge0.75Rh0.25Se", "space_group": "Pnma", "property": "random alloy", "of": {"alloy": "Ge1-xRhxSe", "x": 0.25}, "method": {"name": "r²SCAN+rVV10 on a special quasirandom cell of 64 atoms, at 0 K and without the entropy of mixing", "program": "The DFT code, and icet 4.0 for the arrangement", "known_error": "We have no test on such alloys, and in our tests on eight alloys of two metals, the mixing energy missed the measured or fitted one by 17 meV per atom on average, and by 48 in Cu–Au."}, "notes": ["The distances are means over each shared site's 6 nearest atoms in the structure that is given, and leave out any bond that the cell has formed since.", "The formation energy is relative to diamond Ge, fcc Rh and trigonal Se."], "caution": "Some of these results are doubtful; see the notes after them.", "values": {"mixing_energy_meV_per_atom": 28.9, "interaction_parameter_eV_per_shared_site": 0.309, "formation_energy_eV_per_atom": -0.205, "net_spin_moment_μB_per_atom": 0.0, "density_g_per_cm3": 6.21, "volume_Å3_per_atom": 21.27, "volume_above_vegards_law_percent": -3.7, "mean_lengths_of_the_given_structures_bonds_Å": {"Ge–Ge": 3.07, "Ge–Rh": 2.47, "Ge–Se": 2.75, "Rh–Rh": 2.87, "Rh–Se": 2.57}}, "structure": {"cell": {"a": 9.119, "b": 3.72, "c": 5.02}, "sites": [[{"Ge": 0.75, "Rh": 0.25}, "4c", 0.0618, 0.25, 0.1603], ["Se", "4c", 0.3372, 0.25, 0.9631]], "relaxed_in": "r²SCAN+rVV10", "starting_structure": "one between the relaxed GeSe and RhSe, both begun in the structure of GeSe, which is a measured one from the Crystallography Open Database"}, "ground_state": {"method": "r²SCAN+rVV10", "program": "dft", "energy_above_hull_meV_per_atom": 216}, "notes_on_the_results": {"notes": ["The cell didn't keep the structure that is given, since its atoms moved up to 2.2 Å from their sites, so its values are those of a distorted form.", "The cell has no gap in r²SCAN+rVV10, so HSE06 wasn't run.", "RhSe keeps this space group, but differs much from GeSe in its atoms' places or its cell's shape, and the mixing energy and Vegard's law are taken from that form.", "Among measured and predicted phases the hull is of Rh2Ge3Se3 (R-3), GeSe2 (I-42d) and GeSe (R-3m), and lies 187 meV per atom below those end members.", "The mixing energy takes the end members on the cell's own k-points, and would be 28.9 meV per atom with them on their usual meshes. In our tests on small cells of metals, the k-points left errors of up to 4 meV per atom in the mixing energy.", "Neither end member was found to have moments, and the cell was started with parallel spins on Rh. Another cell, which was started without spin, gave a mixing energy of 29.0 meV per atom, at x = 0.25. No other start was tried, so a lower state may exist.", "The cell ended with next to no moment.", "The structure is the supercell's average, in GeSe's symmetry, and the atoms lie up to 2.22 Å from its sites. A learned potential took the relaxation's first steps, and DFT finished it.", "The GeSe on the hull lies 29 meV per atom below a measured form, which is in space group Pnma (COD 1528768)."]}, "run_times": {"this_property": ["r²SCAN+rVV10 single point (8 atoms, 50 k-points, spin-polarised): 8 s on 4 vCPUs (AMD EPYC 9R45).", "r²SCAN+rVV10 relaxation, 2 runs (8 atoms, 9 steps): 18 s (50 k-points) and 29 s (210 k-points) on 4 vCPUs.", "r²SCAN+rVV10 single point with band energies, 2 runs (8 atoms, 60 k-points): 6 s (bands at 11 k-points) and 15 s (bands at 84 k-points) on 4 vCPUs (Intel Xeon).", "The learned potential PET-MAD, first guess at the structure, which DFT may not use (8 atoms): 13 s on 4 vCPUs (Intel Xeon).", "r²SCAN+rVV10 single point, 7 runs (8 atoms): from 15 s (216 k-points, spin-polarised, light settings) to 47 s (640 k-points) on 4 vCPUs (Intel Xeon), summing to 3.1 min.", "r²SCAN+rVV10 single point, 3 runs: from 20 s (8 atoms, 640 k-points) to 8.8 min (64 atoms, 80 k-points) on 16 vCPUs, summing to 11 min.", "r²SCAN+rVV10 relaxation, 8 runs: from 10 s (8 atoms, 240 k-points, spin-polarised, 9 steps) to 19 min (64 atoms, 36 k-points, spin-polarised, 7 steps) on 16 vCPUs, summing to 51 min.", "r²SCAN+rVV10 relaxation (8 atoms, 108 k-points, 3 steps): 21 s on 4 vCPUs (Intel Xeon).", "r²SCAN+rVV10 single point with band energies (8 atoms, 320 k-points, bands at 290 k-points): 7 s on 16 vCPUs (AMD EPYC).", "The learned potential PET-OMat, relaxations of the shaken end members, with the choice of their supercell (64 atoms): 22 s on 4 vCPUs (Intel Xeon).", "icet and the learned potential PET-OMat, search for a special quasirandom structure, and its relaxation to start DFT from (64 atoms): 81 s on 4 vCPUs (Intel Xeon).", "r²SCAN+rVV10 relaxation, unconverged, 2 runs (64 atoms, 36 k-points, 6 steps): 15 min and 26 min (spin-polarised) on 16 vCPUs (Intel Xeon).", "Together these used 28 vCPU-hours.", "Its runs, timed or not, include those on its pure end members."]}}